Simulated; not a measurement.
{"series": "Hyperfine couplings: added H atoms in amorphous Ga–Zn oxide (Ga:Zn = 2:1)", "what_changes": "the site", "about": "These values are gathered from the members' own records, and the series may have further members that aren't given here. A pair of members is compared in the methods that have both. The methods disagree on it if two put it in opposite orders, each by more than any stated margin, and it's otherwise too close to tell if one is within that margin. Signs are counted likewise. A percentage is null where the mean size is within the margin. Agreement between methods doesn't show that they're right.", "quantities": [{"quantity": "the standard deviation of the whole ESR pattern at charge 0 (with a neutral H atom or a hole on O), in mT", "methods_and_checks": ["Plane-wave PAW DFT in VASP 6.6.1, with the potentials In_d, Ga_d_GW, Zn, O and H, at 450 eV, in a periodic amorphous cell of about 72 metal atoms, made self-consistent at the one k-point (¼, ¼, ¼). Each run begins with a rough one in PBEsol, which in a charged cell gives a BRMIX warning, as it starts from neutral atoms. Every run is a single point at a structure that r²SCAN relaxed in our DFT code, in a cell that a learned potential had quenched. A defect's structure is a minimum from a search about one site. It needn't be the lowest there, nor its charge the stable one. The cell has one defect for about 100 O, and a uniform background cancels any charge. Its O are matched to the perfect film's by the least movement, which also names any vacant site, and a distance from the defect is from the nearest of that site and its H. r²SCAN and LAK are meta-GGAs, and HSE06 is a screened hybrid. A hyperfine coupling, as ESR or ENDOR sees it, is between the cell's one unpaired electron and a nucleus, with the atoms at rest, scalar relativity and no spin–orbit coupling. It has an isotropic (Fermi contact) part and a dipolar one, and its principal values include both. The core's polarisation is included for O, and left out for the metals. The nuclear g-factors are 5.586 for ¹H, −0.758 for ¹⁷O, 1.231 for ¹¹⁵In, 1.344 for ⁶⁹Ga and 0.350 for ⁶⁷Zn, from PySCF's table. An atom's spin is that within its own sphere, so the atoms' spins add up to less than one, and H's small sphere holds only about 37% of a neutral H atom's. The spread is the share of the atoms over which the spin lies, by the participation ratio of their spins' sizes. The pattern's standard deviation is that in field of all the ESR lines together, resolved splittings included, from the couplings of all the cell's In, Ga and H, taken as those isotopes, over all directions, at a g of 2 and in a much greater field. It isn't one line's width, and where one nucleus gives most of it, ESR may see separate lines. In, Ga and Zn count as bonded to O within 2.65, 2.35 and 2.5 Å, and to H within 2.45, 2.2 and 2.25, and H to O within 1.3. Such a form is almost never the stable one, and many sites have none. Of about 2,100, 99% lay over the mean of the two neighbouring charges in HSE06, and a neutral H atom by 1.7 to 3.2 eV. In eight small radicals in r²SCAN, each element's largest principal values were on average within 3% of those of PySCF with all electrons. In another, whose spin lies in a p orbital of O, r²SCAN's isotropic part there was 50% too large, and HSE06's 4%. At a Zn with spin in its d shell, the core's term that is left out can exceed the isotropic coupling. In six defects' cells in r²SCAN, four k-points moved the largest isotropic coupling by at most 3%, though in three the gap closed, so a larger cell, which wasn't tried, might not hold the electron so. LAK's and HSE06's values are at r²SCAN's structure, and would differ at their own. No second code has repeated a film. Against the largest principal values at ten nuclei, of interstitial Zn in ZnSe, H in CaF₂, muonium in MgO and the radicals ZnH, GaO and InO, HSE06's median miss was 5%, with eight within 30%, which passes our bars of 15% and three quarters. r²SCAN's was 5%, and LAK's 6%. But the only Ga and In among them, in GaO and InO, were 46 and 68% too small in HSE06, 30 and 44% in r²SCAN, and 10 and 12% in LAK. We found no measured coupling of a vacancy, or in a film."], "members": [{"member": "cell 2, site 126"}, {"member": "cell 3, site 167"}, {"member": "cell 3, site 93", "note": "Its form relaxes to another structure in HSE06.", "LAK": 16.7, "HSE06": 18.7}, {"member": "cell 6, site 108", "r²SCAN": 17.3, "LAK": 17.0, "HSE06": 18.6}]}, {"quantity": "¹H's isotropic coupling at an H that isn't a hydroxyl's at charge 0 (with a neutral H atom or a hole on O), in MHz", "methods_and_checks": ["Plane-wave PAW DFT in VASP 6.6.1, with the potentials In_d, Ga_d_GW, Zn, O and H, at 450 eV, in a periodic amorphous cell of about 72 metal atoms, made self-consistent at the one k-point (¼, ¼, ¼). Each run begins with a rough one in PBEsol, which in a charged cell gives a BRMIX warning, as it starts from neutral atoms. Every run is a single point at a structure that r²SCAN relaxed in our DFT code, in a cell that a learned potential had quenched. A defect's structure is a minimum from a search about one site. It needn't be the lowest there, nor its charge the stable one. The cell has one defect for about 100 O, and a uniform background cancels any charge. Its O are matched to the perfect film's by the least movement, which also names any vacant site, and a distance from the defect is from the nearest of that site and its H. r²SCAN and LAK are meta-GGAs, and HSE06 is a screened hybrid. A hyperfine coupling, as ESR or ENDOR sees it, is between the cell's one unpaired electron and a nucleus, with the atoms at rest, scalar relativity and no spin–orbit coupling. It has an isotropic (Fermi contact) part and a dipolar one, and its principal values include both. The core's polarisation is included for O, and left out for the metals. The nuclear g-factors are 5.586 for ¹H, −0.758 for ¹⁷O, 1.231 for ¹¹⁵In, 1.344 for ⁶⁹Ga and 0.350 for ⁶⁷Zn, from PySCF's table. An atom's spin is that within its own sphere, so the atoms' spins add up to less than one, and H's small sphere holds only about 37% of a neutral H atom's. The spread is the share of the atoms over which the spin lies, by the participation ratio of their spins' sizes. The pattern's standard deviation is that in field of all the ESR lines together, resolved splittings included, from the couplings of all the cell's In, Ga and H, taken as those isotopes, over all directions, at a g of 2 and in a much greater field. It isn't one line's width, and where one nucleus gives most of it, ESR may see separate lines. In, Ga and Zn count as bonded to O within 2.65, 2.35 and 2.5 Å, and to H within 2.45, 2.2 and 2.25, and H to O within 1.3. Such a form is almost never the stable one, and many sites have none. Of about 2,100, 99% lay over the mean of the two neighbouring charges in HSE06, and a neutral H atom by 1.7 to 3.2 eV. In eight small radicals in r²SCAN, each element's largest principal values were on average within 3% of those of PySCF with all electrons. In another, whose spin lies in a p orbital of O, r²SCAN's isotropic part there was 50% too large, and HSE06's 4%. At a Zn with spin in its d shell, the core's term that is left out can exceed the isotropic coupling. In six defects' cells in r²SCAN, four k-points moved the largest isotropic coupling by at most 3%, though in three the gap closed, so a larger cell, which wasn't tried, might not hold the electron so. LAK's and HSE06's values are at r²SCAN's structure, and would differ at their own. No second code has repeated a film. Against the largest principal values at ten nuclei, of interstitial Zn in ZnSe, H in CaF₂, muonium in MgO and the radicals ZnH, GaO and InO, HSE06's median miss was 5%, with eight within 30%, which passes our bars of 15% and three quarters. r²SCAN's was 5%, and LAK's 6%. But the only Ga and In among them, in GaO and InO, were 46 and 68% too small in HSE06, 30 and 44% in r²SCAN, and 10 and 12% in LAK. We found no measured coupling of a vacancy, or in a film."], "members": [{"note": "Its form relaxes to another structure in HSE06.", "r²SCAN": 893.0, "LAK": 883.0, "HSE06": 990.0}, {"r²SCAN": 968.0, "LAK": 953.0, "HSE06": 1041.0}]}, {"quantity": "⁶⁷Zn's isotropic coupling at the metal with the most spin at charge 0 (with a neutral H atom or a hole on O), in MHz", "methods_and_checks": ["Plane-wave PAW DFT in VASP 6.6.1, with the potentials In_d, Ga_d_GW, Zn, O and H, at 450 eV, in a periodic amorphous cell of about 72 metal atoms, made self-consistent at the one k-point (¼, ¼, ¼). Each run begins with a rough one in PBEsol, which in a charged cell gives a BRMIX warning, as it starts from neutral atoms. Every run is a single point at a structure that r²SCAN relaxed in our DFT code, in a cell that a learned potential had quenched. A defect's structure is a minimum from a search about one site. It needn't be the lowest there, nor its charge the stable one. The cell has one defect for about 100 O, and a uniform background cancels any charge. Its O are matched to the perfect film's by the least movement, which also names any vacant site, and a distance from the defect is from the nearest of that site and its H. r²SCAN and LAK are meta-GGAs, and HSE06 is a screened hybrid. A hyperfine coupling, as ESR or ENDOR sees it, is between the cell's one unpaired electron and a nucleus, with the atoms at rest, scalar relativity and no spin–orbit coupling. It has an isotropic (Fermi contact) part and a dipolar one, and its principal values include both. The core's polarisation is included for O, and left out for the metals. The nuclear g-factors are 5.586 for ¹H, −0.758 for ¹⁷O, 1.231 for ¹¹⁵In, 1.344 for ⁶⁹Ga and 0.350 for ⁶⁷Zn, from PySCF's table. An atom's spin is that within its own sphere, so the atoms' spins add up to less than one, and H's small sphere holds only about 37% of a neutral H atom's. The spread is the share of the atoms over which the spin lies, by the participation ratio of their spins' sizes. The pattern's standard deviation is that in field of all the ESR lines together, resolved splittings included, from the couplings of all the cell's In, Ga and H, taken as those isotopes, over all directions, at a g of 2 and in a much greater field. It isn't one line's width, and where one nucleus gives most of it, ESR may see separate lines. In, Ga and Zn count as bonded to O within 2.65, 2.35 and 2.5 Å, and to H within 2.45, 2.2 and 2.25, and H to O within 1.3. Such a form is almost never the stable one, and many sites have none. Of about 2,100, 99% lay over the mean of the two neighbouring charges in HSE06, and a neutral H atom by 1.7 to 3.2 eV. In eight small radicals in r²SCAN, each element's largest principal values were on average within 3% of those of PySCF with all electrons. In another, whose spin lies in a p orbital of O, r²SCAN's isotropic part there was 50% too large, and HSE06's 4%. At a Zn with spin in its d shell, the core's term that is left out can exceed the isotropic coupling. In six defects' cells in r²SCAN, four k-points moved the largest isotropic coupling by at most 3%, though in three the gap closed, so a larger cell, which wasn't tried, might not hold the electron so. LAK's and HSE06's values are at r²SCAN's structure, and would differ at their own. No second code has repeated a film. Against the largest principal values at ten nuclei, of interstitial Zn in ZnSe, H in CaF₂, muonium in MgO and the radicals ZnH, GaO and InO, HSE06's median miss was 5%, with eight within 30%, which passes our bars of 15% and three quarters. r²SCAN's was 5%, and LAK's 6%. But the only Ga and In among them, in GaO and InO, were 46 and 68% too small in HSE06, 30 and 44% in r²SCAN, and 10 and 12% in LAK. We found no measured coupling of a vacancy, or in a film."], "members": [{"member": "cell 3, site 93, Zn 49 (4 O and 1 H)", "note": "Its form relaxes to another structure in HSE06.", "HSE06": -42.0}, {"member": "cell 6, site 108, Zn 71 (3 O and 1 H)", "r²SCAN": -82.0, "LAK": -87.0, "HSE06": -75.0}]}]}